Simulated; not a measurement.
{"formula": "BaBi2B4O10", "space_group": "P2_1/c", "property": "point defect", "of": {"defect": "Be on B's site", "site": ["B", "4e", 0.1971, 0.1292, 0.659]}, "method": {"name": "r²SCAN supercell at one k-point, searched from several starting structures in PBEsol, corrected for its size, and set against HSE06's band edges", "program": "VASP 6.6.1, with our DFT code for the band edges and the permittivity, and pydefect 0.10.1 for the correction", "known_error": "Twenty-four acceptors' levels were 0.26 eV from measured ones on average, and mostly too deep, and localised holes were up to 0.8 eV too deep; formation energies were 0.5 eV off for Schottky and Frenkel pairs, nearly all in halides, and a like calculation of neutral oxygen vacancies was 0.8 eV off."}, "notes": ["Only the nearest neighbours are listed, so longer bonds may be left out. In such a compound of Bi, HSE06's gap may be too wide as well as too narrow, and the levels' depths err with it. The edges' error also passes into the formation energies of charged states, and of those with a shallow or localised carrier.", "The remaining notes are on the crystal's structure and ground state.", "With spin–orbit coupling a gap in r²SCAN is usually too narrow, so it needn't be nearer the real one than the gap without."], "caution": "Some of these results are doubtful; see the notes after them.", "values": {"host_band_gap_eV": 4.7, "stable_charges": [0, -1], "further_charges_may_be_stable": true, "transition_levels": [{"charges": "0/-1", "above_valence_band_eV": 1.23, "below_conduction_band_eV": 3.47, "kind": "hole localised at the defect"}], "formation_energy_with_fermi_level_at_valence_band_top_eV": {"+1": 1.48, "0": 1.2, "-1": 2.43}, "formation_energy_with_fermi_level_in_mid_gap_eV": 0.08, "growth_for_these_energies": {"favours_the_defect": "most", "chemical_potentials_from_elements_at_0_K_eV": {"Be": -4.86, "B": -5.17}, "in_equilibrium_with": ["O₂ gas at 1000 K and 1 bar", "solid Bi₂O₃ from the Materials Project", "solid BaBe₂(BO₃)₂ from the Materials Project"]}, "unpaired_electrons": {"0": 1, "-1": 0}, "capture_of_a_carrier": {"charge_before": 0, "captures": "electron", "zero_phonon_line_eV": 3.47, "relaxation_energy_eV": 1.22, "mean_phonon_energy_meV": 87, "huang_rhys_factor": null, "classical_barrier_to_nonradiative_capture_eV": 1.03, "emission_peak_if_radiative_eV": 2.24, "emission_width_at_300_K_eV": 0.8}}, "structure": {"cell": {"a": 10.173, "b": 6.392, "c": 12.491, "beta": 102.99}, "sites": [["Ba", "4e", 0.1276, 0.0936, 0.3765], ["Bi", "4e", 0.273, 0.6493, 0.6283], ["Bi", "4e", 0.4834, 0.178, 0.6169], ["B", "4e", 0.0063, 0.1094, 0.1048], ["B", "4e", 0.1971, 0.1292, 0.659], ["B", "4e", 0.2166, 0.5842, 0.3276], ["B", "4e", 0.3879, 0.2049, 0.8297], ["O", "4e", 0.0556, 0.5818, 0.6374], ["O", "4e", 0.0889, 0.2353, 0.5766], ["O", "4e", 0.1264, 0.6641, 0.3996], ["O", "4e", 0.1323, 0.0083, 0.73], ["O", "4e", 0.2733, 0.5024, 0.0966], ["O", "4e", 0.2874, 0.7272, 0.7982], ["O", "4e", 0.2889, 0.2124, 0.2257], ["O", "4e", 0.313, 0.0653, 0.8885], ["O", "4e", 0.4385, 0.124, 0.4054], ["O", "4e", 0.4959, 0.0965, 0.7901]], "relaxed_in": "r²SCAN", "starting_structure": "a calculated one from the Materials Project"}, "ground_state": {"method": "r²SCAN", "program": "our DFT code", "energy_above_hull_meV_per_atom": 0, "magnetic_order": "none"}, "notes_on_the_results": {"notes": ["Charges from +1 to −1 were calculated, in a supercell of 136 atoms whose images lie 12.0 Å apart. There, at one mean-value k-point, away from Γ, VASP relaxed eleven defect structures with PBEsol, and then, with r²SCAN, the best at each charge that the defect held. A relaxation stops, often at its first step in the second functional, once it is predicted to gain under 4 meV more in the first or 8 meV in the second, and that gain is counted. One that runs out of steps may have up to 50 meV left. The size correction (after Kumagai and Oba) uses a static permittivity of 11.1 to 16.0 by axis. Of three sites it is on the one that is lowest at a charge of −1, by 0.14 and 0.25 eV in PBEsol. Its other charges were started only there, and on another site its levels may differ. Of the four sites that B has, only three were calculated.", "Aligned by the mean electrostatic potential, HSE06's valence-band top lies 0.59 eV below r²SCAN's, and its conduction-band bottom 0.22 eV above r²SCAN's, whose gap is 3.89 eV with the supercell's settings. These values leave out spin–orbit coupling, which narrows the ground state's gap by 0.41 eV. Unless it is said below, a deep level stays put while those edges move, so its depth changes by that edge's shift.", "At the level (0/−1) the hole is localised on a single O (one with 1 B, 2 Ba and 1 Be neighbours). Its energy is taken from the orbital that it empties, in the distorted cell with that orbital filled, since r²SCAN would spread it out, and moves with the valence-band top from r²SCAN to HSE06. It isn't known whether the defect can turn positive, since no starting structure put a second hole into the first one's distortion.", "At a charge of −1, it has 4 O at 1.56 to 1.66 Å, where B had 4 O at 1.44 to 1.50 Å. At a charge of 0 the defect has the localised hole. 70% of its orbital is on one O, with 12% on another O nearby. The first O's bond to B, of 1.41 Å, lengthens by 0.06 Å, its bond to Be, of 1.56 Å, lengthens by 0.08 Å, and its 2 bonds to Ba, of 2.70 to 3.09 Å, lengthen by between 0.12 and 0.26 Å. Farther out, one O at 2.81 Å moves most, by 0.25 Å.", "At a charge of +1 it or the atoms near it can rearrange, but the best such structure that was found misses being stable by 0.29 eV where it comes nearest: it has 4 O at 1.52 to 1.66 Å, where B had 4 O at 1.44 to 1.50 Å, and lies 0.3 Å off the site, and one O atom has moved 0.8 Å off its site, and two O have formed a bond of 1.51 Å.", "At a charge of 0 the defect can capture an electron from the conduction-band bottom, which frees 3.47 eV. The atoms then move, by 3.7 amu^½ Å in mass-weighted distance, and give 1.22 eV to phonons, so the emission peaks at 2.24 eV. Of that relaxation, 0.30 eV is the correction for the cell's size, mostly for the ions' polarisation beyond it. The motion and its forces are only those within the cell. By the forces that set off that motion, the phonons' mean energy is 87 meV, and so the Huang–Rhys factor is 14. That makes the band 0.77 eV wide at half its height in the cold, and 0.80 eV at 300 K. The two states' parabolas cross 1.0 eV up, which is the classical barrier to capture without light. Any error in HSE06's gap passes into these energies. Stiff modes rule the phonons' mean energy, and far softer ones the atoms' motion, so that Huang–Rhys factor can't be trusted. The electron is taken from its band's edge, though by this method it first traps itself in this crystal, by 0.56 eV, which would lower the zero-phonon line by as much. In our tests in GaN, this method's emission peaks were 0.15 to 0.9 eV too low.", "By this method a hole also traps itself in the perfect crystal, by 0.51 eV, so no more than the rest of its depth binds it to the defect.", "O₂ is taken as no richer than at 1000 K and 1 bar, and all else is at 0 K. With the Fermi level less than 2.27 eV below the conduction-band bottom its energy is below zero, so it would form until it had pushed the Fermi level back.", "The remaining notes are on the crystal's structure and ground state.", "The ground state's band edges weren't searched for again with spin–orbit coupling, so its gap with that may be too wide.", "Without spin–orbit coupling, a wide gap in r²SCAN of an oxide of Bi is typically within about 10% of the measured edge of absorption."]}, "run_times": {"this_property": ["Our DFT code, r²SCAN single point (68 atoms, 18 k-points): 20 s on 16 vCPUs (AMD EPYC).", "Our DFT code, HSE06 single point with band energies (68 atoms, 12 k-points, bands at 2 k-points): 6.1 min on 32 vCPUs (AMD EPYC).", "Our DFT code, r²SCAN single point with band energies (68 atoms, 30 k-points, bands at 4 k-points): 18 s on 16 vCPUs (AMD EPYC).", "Our DFT code, r²SCAN DFPT Γ-point phonons, permittivity and Born charges with their ground state (68 atoms, 18 k-points, further k-points of its own for the field's response): 7.0 min on 16 vCPUs (AMD EPYC).", "pydefect, finite-size charge corrections, 16 runs: 2 to 6 s each on 4 vCPUs, summing to 65 s.", "Its runs, timed or not, include those on the perfect crystal, and any on an element, but not those behind its hull of competing phases."]}}